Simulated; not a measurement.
{"material": "amorphous Si₀.₈Sr₀.₂O₁.₃₁N₀.₃₃ on GaN", "family": "amorphous insulators on GaN and silicon carbide", "design": {"channel": "GaN", "host": "Si", "guest": "Sr", "share": 0.2, "nitrogen": 0.2}, "what": "one periodic stack of amorphous Si₀.₈Sr₀.₂O₁.₃₁N₀.₃₃ and GaN(0001), with two interfaces", "formula": "Ga120Sr9H18N136O66Si36", "method": "Quenched from the melt with the learned potential PET-MAD, and partly relaxed in r²SCAN with the channel's inner planes held. The barriers use this stack's line-up, HSE06 edges for the channel, and dielectric-dependent PBE0 edges for the vibrating glass. The channel is two mirrored halves, whose backs are capped with hydrogen and face each other across a gap.", "check_against_measurements": {"summary": "Barriers for holes were compared with 18 photoemission values from three groups, mostly of simple oxides on GaN. A change of insulator within one group's values was 0.63 eV off, against 1.03 eV for predicting no change, but among the metal oxides alone it was hardly better than predicting no change. Barriers for electrons failed the same check (1.6 eV off, no better than no change), and oxynitrides, the interface's own dipole and the other properties are unchecked.", "properties": {"barrier for holes": {"bar": "missed, with an error in a change of 0.63 eV, where 0.5 was allowed and predicting no change gives 1.03", "least_change_taken_as_resolved": "0.65 eV"}}, "failed": {"barrier for electrons": "an error in a change of 1.63 eV, against a bar of 0.50 and 1.60 for predicting no change"}}, "known_limit": "Against 12 measured cases on GaN and SiC, ten of this method's conduction edges were within about 0.8 eV, as often high as low. MgO's was about 3 eV too low, and that of an oxide of Al and Ti 1.5 eV too high. So a change in the barrier for electrons between insulators was no better than predicting none.", "caveats": ["By our own rule, a cell is partly crystallised if its cations' strongest Bragg peak is over half a perfect crystal's. Glassy ones have 0.15 to 0.4 of it, and some lie between.", "The hybrid's gaps of these glasses can miss those of real films by about 2 eV either way. Silica's is 9.9 eV against a measured 8.9 (Afanas'ev and Stesmans, 2000), and MgO's barriers on GaN are 2.3 eV for holes and 0.1 for electrons, against a measured 1.2 and 2.8 (Supardan and colleagues, 2019)."], "against_photoemission": "This very pair wasn't compared. In the check's SiO₂ on GaN, the barrier for holes is within 0.1 eV of the median of 2 series of measurements (whose values span 1.2 eV). Nitrogen moves the valence edge, and this design may miss by another amount.", "quench_ps": 13.8, "partly_crystallised": false, "strongest_bragg_peak_of_the_cations": 0.178, "barriers_ev": {"electrons": 2.401, "holes": 1.421}, "r2scan_gap_at_one_k_point_ev": 1.679, "largest_force_left_ev_angstrom": 0.101, "structure_from_learned_potential": {"lattice_angstrom": [[9.567, 5.524, 0.0], [-9.567, 5.524, 0.0], [0.0, 0.0, 46.562]], "sites_fractional": [["Ga", 0.9918, 0.4962, 0.6006], ["Ga", 0.1611, 0.8293, 0.6009], ["Ga", 0.0001, 0.0053, 0.6004], ["Ga", 0.1609, 0.3387, 0.6057], ["Ga", 0.3452, 0.6866, 0.6037], ["Ga", 0.3275, 0.1634, 0.6032], ["Ga", 0.4908, 0.4994, 0.6038], ["Ga", 0.6696, 0.8321, 0.6026], ["Ga", 0.4854, 0.9776, 0.6034], ["Ga", 0.655, 0.3211, 0.6051], ["Ga", 0.8323, 0.6672, 0.603], ["Ga", 0.8301, 0.1639, 0.5995], ["N", 0.1646, 0.6639, 0.5887], ["N", 0.3292, 0.9984, 0.589], ["N", 0.169, 0.1751, 0.5892], ["N", 0.3274, 0.5063, 0.5908], ["N", 0.5113, 0.8332, 0.5855], ["N", 0.4952, 0.3322, 0.5908], ["N", 0.6626, 0.6608, 0.5896], ["N", 0.8317, 0.9969, 0.5873], ["N", 0.6552, 0.1567, 0.5905], ["N", 0.8208, 0.4937, 0.5901], ["N", 0.9975, 0.8348, 0.5885], ["N", 0.9958, 0.3319, 0.5873], ["Ga", 0.1673, 0.6661, 0.5469], ["Ga", 0.3334, 0.0002, 0.547], ["Ga", 0.1677, 0.169, 0.5472], ["Ga", 0.3318, 0.501, 0.5481], ["Ga", 0.5015, 0.8331, 0.5455], ["Ga", 0.4997, 0.3336, 0.5477], ["Ga", 0.6657, 0.666, 0.5474], ["Ga", 0.8323, 0.9986, 0.5461], ["Ga", 0.6644, 0.1651, 0.5475], ["Ga", 0.831, 0.499, 0.5473], ["Ga", 0.9997, 0.8335, 0.5466], ["Ga", 0.0006, 0.3332, 0.5463], ["N", 0.0, 0.5, 0.5331], ["N", 0.1667, 0.8333, 0.5331], ["N", 0.0, 0.0, 0.5331], ["N", 0.1667, 0.3333, 0.5331], ["N", 0.3333, 0.6667, 0.5331], ["N", 0.3333, 0.1667, 0.5331], ["N", 0.5, 0.5, 0.5331], ["N", 0.6667, 0.8333, 0.5331], ["N", 0.5, 0.0, 0.5331], ["N", 0.6667, 0.3333, 0.5331], ["N", 0.8333, 0.6667, 0.5331], ["N", 0.8333, 0.1667, 0.5331], ["Ga", 0.0, 0.5, 0.491], ["Ga", 0.1667, 0.8333, 0.491], ["Ga", 0.0, 0.0, 0.491], ["Ga", 0.1667, 0.3333, 0.491], ["Ga", 0.3333, 0.6667, 0.491], ["Ga", 0.3333, 0.1667, 0.491], ["Ga", 0.5, 0.5, 0.491], ["Ga", 0.6667, 0.8333, 0.491], ["Ga", 0.5, 0.0, 0.491], ["Ga", 0.6667, 0.3333, 0.491], ["Ga", 0.8333, 0.6667, 0.491], ["Ga", 0.8333, 0.1667, 0.491], ["N", 0.1667, 0.6667, 0.4773], ["N", 0.3333, 1.0, 0.4773], ["N", 0.1667, 0.1667, 0.4773], ["N", 0.3333, 0.5, 0.4773], ["N", 0.5, 0.8333, 0.4773], ["N", 0.5, 0.3333, 0.4773], ["N", 0.6667, 0.6667, 0.4773], ["N", 0.8333, 1.0, 0.4773], ["N", 0.6667, 0.1667, 0.4773], ["N", 0.8333, 0.5, 0.4773], ["N", 0.0, 0.8333, 0.4773], ["N", 1.0, 0.3333, 0.4773], ["Ga", 0.1667, 0.6667, 0.4352], ["Ga", 0.3333, 1.0, 0.4352], ["Ga", 0.1667, 0.1667, 0.4352], ["Ga", 0.3333, 0.5, 0.4352], ["Ga", 0.5, 0.8333, 0.4352], ["Ga", 0.5, 0.3333, 0.4352], ["Ga", 0.6667, 0.6667, 0.4352], ["Ga", 0.8333, 1.0, 0.4352], ["Ga", 0.6667, 0.1667, 0.4352], ["Ga", 0.8333, 0.5, 0.4352], ["Ga", 0.0, 0.8333, 0.4352], ["Ga", 1.0, 0.3333, 0.4352], ["N", 0.0, 0.5, 0.4215], ["N", 0.1667, 0.8333, 0.4215], ["N", 0.0, 0.0, 0.4215], ["N", 0.1667, 0.3333, 0.4215], ["N", 0.3333, 0.6667, 0.4215], ["N", 0.3333, 0.1667, 0.4215], ["N", 0.5, 0.5, 0.4215], ["N", 0.6667, 0.8333, 0.4215], ["N", 0.5, 0.0, 0.4215], ["N", 0.6667, 0.3333, 0.4215], ["N", 0.8333, 0.6667, 0.4215], ["N", 0.8333, 0.1667, 0.4215], ["Ga", 0.0, 0.5, 0.3795], ["Ga", 0.1667, 0.8333, 0.3795], ["Ga", 0.0, 0.0, 0.3795], ["Ga", 0.1667, 0.3333, 0.3795], ["Ga", 0.3333, 0.6667, 0.3795], ["Ga", 0.3333, 0.1667, 0.3795], ["Ga", 0.5, 0.5, 0.3795], ["Ga", 0.6667, 0.8333, 0.3795], ["Ga", 0.5, 0.0, 0.3795], ["Ga", 0.6667, 0.3333, 0.3795], ["Ga", 0.8333, 0.6667, 0.3795], ["Ga", 0.8333, 0.1667, 0.3795], ["N", 0.1667, 0.6667, 0.3657], ["N", 0.3333, 1.0, 0.3657], ["N", 0.1667, 0.1667, 0.3657], ["N", 0.3333, 0.5, 0.3657], ["N", 0.5, 0.8333, 0.3657], ["N", 0.5, 0.3333, 0.3657], ["N", 0.6667, 0.6667, 0.3657], ["N", 0.8333, 1.0, 0.3657], ["N", 0.6667, 0.1667, 0.3657], ["N", 0.8333, 0.5, 0.3657], ["N", 0.0, 0.8333, 0.3657], ["N", 1.0, 0.3333, 0.3657], ["H", 0.3333, 1.0, 0.3438], ["H", 0.1667, 0.1667, 0.3438], ["H", 0.3333, 0.5, 0.3438], ["H", 0.5, 0.8333, 0.3438], ["H", 0.6667, 0.6667, 0.3438], ["H", 0.6667, 0.1667, 0.3438], ["H", 0.8333, 0.5, 0.3438], ["H", 0.0, 0.8333, 0.3438], ["H", 1.0, 0.3333, 0.3438], ["Ga", 0.0001, 0.5044, 0.0003], ["Ga", 0.1745, 0.848, 0.9983], ["Ga", 0.9982, 0.002, 0.0005], ["Ga", 0.1636, 0.3308, 0.0002], ["Ga", 0.329, 0.6737, 0.0037], ["Ga", 0.3354, 0.1696, 0.9981], ["Ga", 0.5078, 0.5081, 0.0037], ["Ga", 0.6649, 0.83, 0.9996], ["Ga", 0.5076, 0.0066, 1.0], ["Ga", 0.6703, 0.3351, 0.9968], ["Ga", 0.8468, 0.6729, 0.0003], ["Ga", 0.8322, 0.1674, 0.9993], ["N", 0.166, 0.6759, 0.0147], ["N", 0.3421, 0.0085, 0.0137], ["N", 0.1689, 0.1696, 0.0137], ["N", 0.3337, 0.5027, 0.0118], ["N", 0.5009, 0.8348, 0.014], ["N", 0.5025, 0.3376, 0.012], ["N", 0.6758, 0.6689, 0.0151], ["N", 0.8281, 0.9981, 0.0139], ["N", 0.6716, 0.1737, 0.0144], ["N", 0.8324, 0.5001, 0.0138], ["N", 0.008, 0.8422, 0.0142], ["N", 0.002, 0.3367, 0.0134], ["Ga", 0.1656, 0.6684, 0.0562], ["Ga", 0.3345, 0.0007, 0.0553], ["Ga", 0.1673, 0.1665, 0.0555], ["Ga", 0.3326, 0.4996, 0.0561], ["Ga", 0.5015, 0.8349, 0.056], ["Ga", 0.5009, 0.3323, 0.0551], ["Ga", 0.6692, 0.668, 0.0565], ["Ga", 0.8325, 0.9999, 0.0555], ["Ga", 0.6677, 0.1681, 0.0555], ["Ga", 0.8323, 0.4993, 0.0553], ["Ga", 0.0016, 0.8346, 0.0557], ["Ga", 0.9994, 0.3334, 0.0555], ["N", 0.0, 0.5, 0.0695], ["N", 0.1667, 0.8333, 0.0695], ["N", 0.0, 0.0, 0.0695], ["N", 0.1667, 0.3333, 0.0695], ["N", 0.3333, 0.6667, 0.0695], ["N", 0.3333, 0.1667, 0.0695], ["N", 0.5, 0.5, 0.0695], ["N", 0.6667, 0.8333, 0.0695], ["N", 0.5, 0.0, 0.0695], ["N", 0.6667, 0.3333, 0.0695], ["N", 0.8333, 0.6667, 0.0695], ["N", 0.8333, 0.1667, 0.0695], ["Ga", 0.0, 0.5, 0.1116], ["Ga", 0.1667, 0.8333, 0.1116], ["Ga", 0.0, 0.0, 0.1116], ["Ga", 0.1667, 0.3333, 0.1116], ["Ga", 0.3333, 0.6667, 0.1116], ["Ga", 0.3333, 0.1667, 0.1116], ["Ga", 0.5, 0.5, 0.1116], ["Ga", 0.6667, 0.8333, 0.1116], ["Ga", 0.5, 0.0, 0.1116], ["Ga", 0.6667, 0.3333, 0.1116], ["Ga", 0.8333, 0.6667, 0.1116], ["Ga", 0.8333, 0.1667, 0.1116], ["N", 0.1667, 0.6667, 0.1253], ["N", 0.3333, 1.0, 0.1253], ["N", 0.1667, 0.1667, 0.1253], ["N", 0.3333, 0.5, 0.1253], ["N", 0.5, 0.8333, 0.1253], ["N", 0.5, 0.3333, 0.1253], ["N", 0.6667, 0.6667, 0.1253], ["N", 0.8333, 1.0, 0.1253], ["N", 0.6667, 0.1667, 0.1253], ["N", 0.8333, 0.5, 0.1253], ["N", 0.0, 0.8333, 0.1253], ["N", 1.0, 0.3333, 0.1253], ["Ga", 0.1667, 0.6667, 0.1673], ["Ga", 0.3333, 1.0, 0.1673], ["Ga", 0.1667, 0.1667, 0.1673], ["Ga", 0.3333, 0.5, 0.1673], ["Ga", 0.5, 0.8333, 0.1673], ["Ga", 0.5, 0.3333, 0.1673], ["Ga", 0.6667, 0.6667, 0.1673], ["Ga", 0.8333, 1.0, 0.1673], ["Ga", 0.6667, 0.1667, 0.1673], ["Ga", 0.8333, 0.5, 0.1673], ["Ga", 0.0, 0.8333, 0.1673], ["Ga", 1.0, 0.3333, 0.1673], ["N", 0.0, 0.5, 0.1811], ["N", 0.1667, 0.8333, 0.1811], ["N", 0.0, 0.0, 0.1811], ["N", 0.1667, 0.3333, 0.1811], ["N", 0.3333, 0.6667, 0.1811], ["N", 0.3333, 0.1667, 0.1811], ["N", 0.5, 0.5, 0.1811], ["N", 0.6667, 0.8333, 0.1811], ["N", 0.5, 0.0, 0.1811], ["N", 0.6667, 0.3333, 0.1811], ["N", 0.8333, 0.6667, 0.1811], ["N", 0.8333, 0.1667, 0.1811], ["Ga", 0.0, 0.5, 0.2231], ["Ga", 0.1667, 0.8333, 0.2231], ["Ga", 0.0, 0.0, 0.2231], ["Ga", 0.1667, 0.3333, 0.2231], ["Ga", 0.3333, 0.6667, 0.2231], ["Ga", 0.3333, 0.1667, 0.2231], ["Ga", 0.5, 0.5, 0.2231], ["Ga", 0.6667, 0.8333, 0.2231], ["Ga", 0.5, 0.0, 0.2231], ["Ga", 0.6667, 0.3333, 0.2231], ["Ga", 0.8333, 0.6667, 0.2231], ["Ga", 0.8333, 0.1667, 0.2231], ["N", 0.1667, 0.6667, 0.2369], ["N", 0.3333, 1.0, 0.2369], ["N", 0.1667, 0.1667, 0.2369], ["N", 0.3333, 0.5, 0.2369], ["N", 0.5, 0.8333, 0.2369], ["N", 0.5, 0.3333, 0.2369], ["N", 0.6667, 0.6667, 0.2369], ["N", 0.8333, 1.0, 0.2369], ["N", 0.6667, 0.1667, 0.2369], ["N", 0.8333, 0.5, 0.2369], ["N", 0.0, 0.8333, 0.2369], ["N", 1.0, 0.3333, 0.2369], ["H", 0.3333, 1.0, 0.2588], ["H", 0.1667, 0.1667, 0.2588], ["H", 0.3333, 0.5, 0.2588], ["H", 0.5, 0.8333, 0.2588], ["H", 0.6667, 0.6667, 0.2588], ["H", 0.6667, 0.1667, 0.2588], ["H", 0.8333, 0.5, 0.2588], ["H", 0.0, 0.8333, 0.2588], ["H", 1.0, 0.3333, 0.2588], ["O", 0.1565, 0.5082, 0.7848], ["O", 0.2319, 0.9532, 0.7273], ["O", 0.3236, 0.1727, 0.959], ["O", 0.2676, 0.8165, 0.688], ["O", 0.6187, 0.5181, 0.942], ["O", 0.3871, 0.5138, 0.9456], ["Si", 0.2521, 0.2699, 0.8406], ["O", 0.3195, 0.6899, 0.9611], ["O", 0.4698, 0.7727, 0.9179], ["Si", 0.7628, 0.2368, 0.7441], ["Si", 0.5149, 0.762, 0.8857], ["O", 0.0915, 0.5686, 0.7365], ["Si", 0.7359, 0.7746, 0.8827], ["O", 0.9902, 0.7392, 0.7504], ["O", 0.6868, 0.0754, 0.7546], ["N", 0.1081, 0.3257, 0.6462], ["Si", 0.6761, 0.4152, 0.9297], ["O", 0.9821, 0.0284, 0.9624], ["O", 0.3467, 0.6355, 0.7461], ["O", 0.2493, 0.3014, 0.9091], ["Si", 0.2991, 0.8782, 0.8064], ["N", 0.6709, 0.3047, 0.9566], ["O", 0.1476, 0.3037, 0.8172], ["Si", 0.4603, 0.6851, 0.9466], ["N", 0.938, 0.1199, 0.6892], ["O", 0.374, 0.4063, 0.7538], ["N", 0.1547, 0.0168, 0.9106], ["O", 0.6312, 0.8336, 0.7631], ["N", 0.5611, 0.6364, 0.8828], ["Si", 0.6063, 0.9261, 0.7386], ["N", 0.0235, 0.5533, 0.9619], ["Sr", 0.6373, 0.9522, 0.8183], ["O", 0.1817, 0.5047, 0.9203], ["O", 0.3226, 0.144, 0.6441], ["O", 0.598, 0.4824, 0.8417], ["Si", 0.098, 0.4237, 0.8149], ["O", 0.1744, 0.3854, 0.7238], ["Sr", 0.6721, 0.0903, 0.6739], ["O", 0.6566, 0.1427, 0.911], ["O", 0.9316, 0.2942, 0.7425], ["O", 0.8531, 0.7059, 0.6423], ["Si", 0.2384, 0.402, 0.9317], ["O", 0.8541, 0.9964, 0.7974], ["Si", 0.977, 0.1577, 0.6547], ["Si", 0.4871, 0.4897, 0.6752], ["O", 0.0116, 0.0428, 0.6395], ["O", 0.9554, 0.4667, 0.6392], ["N", 0.8326, 0.5205, 0.9142], ["Si", 0.2127, 0.6368, 0.7615], ["O", 0.4337, 0.0853, 0.6882], ["Si", 0.8551, 0.9725, 0.7076], ["N", 0.3578, 0.2235, 0.8243], ["Si", 0.0711, 0.4512, 0.6574], ["O", 0.1102, 0.7, 0.9202], ["Si", 0.4973, 0.5354, 0.8526], ["Si", 0.4792, 0.1782, 0.8303], ["O", 0.3777, 0.7886, 0.8131], ["Si", 0.967, 0.1474, 0.9462], ["Sr", 0.5517, 0.4946, 0.7897], ["Si", 0.6809, 0.1573, 0.9466], ["O", 0.4851, 0.1188, 0.8641], ["O", 0.6801, 0.9211, 0.7088], ["Si", 0.9458, 0.6214, 0.9394], ["O", 0.6553, 0.2835, 0.8237], ["Si", 0.26, 0.0344, 0.9387], ["O", 0.4417, 0.038, 0.8094], ["Si", 0.7572, 0.75, 0.6606], ["O", 0.6844, 0.8196, 0.6426], ["Si", 0.8489, 0.6382, 0.7701], ["Si", 0.7979, 0.3825, 0.8024], ["Si", 0.1297, 0.1422, 0.8987], ["Sr", 0.0052, 0.9211, 0.8242], ["Si", 0.1437, 0.8715, 0.7574], ["N", 0.8711, 0.6997, 0.9601], ["O", 0.7792, 0.7871, 0.9161], ["O", 0.1488, 0.8046, 0.6408], ["Sr", 0.23, 0.8706, 0.8818], ["O", 0.8554, 0.8448, 0.6876], ["O", 0.4458, 0.4855, 0.6425], ["N", 0.2349, 0.7976, 0.7728], ["N", 0.8356, 0.1695, 0.9577], ["Sr", 0.7867, 0.5014, 0.7007], ["O", 0.8364, 0.1435, 0.6385], ["Si", 0.725, 0.689, 0.9448], ["N", 0.6165, 0.7411, 0.9627], ["O", 0.8065, 0.7542, 0.7833], ["Sr", 0.105, 0.9488, 0.6726], ["N", 0.9058, 0.9691, 0.741], ["O", 0.6738, 0.8882, 0.8753], ["O", 0.74, 0.3077, 0.7719], ["O", 0.6525, 0.6059, 0.6785], ["O", 0.1264, 0.3032, 0.9577], ["O", 0.3939, 0.0444, 0.9177], ["O", 0.1428, 0.9846, 0.7782], ["O", 0.556, 0.0185, 0.9622], ["Sr", 0.805, 0.5249, 0.8612], ["O", 0.3874, 0.7523, 0.8664], ["Si", 0.4598, 0.2112, 0.6642], ["O", 0.9267, 0.3574, 0.8165], ["Si", 0.1638, 0.6144, 0.9409], ["N", 0.4759, 0.6303, 0.826], ["O", 0.6024, 0.2578, 0.6459], ["O", 0.7304, 0.543, 0.7474], ["O", 0.2064, 0.8995, 0.9601], ["O", 0.4621, 0.9195, 0.7276], ["Si", 0.2659, 0.7706, 0.6543], ["Si", 0.0472, 0.4161, 0.7223], ["Si", 0.3402, 0.4938, 0.7318], ["O", 0.3367, 0.4103, 0.8594], ["O", 0.4141, 0.5323, 0.7004], ["O", 0.7119, 0.2614, 0.714], ["O", 0.988, 0.1413, 0.9117], ["O", 0.4787, 0.3411, 0.6842], ["N", 0.853, 0.5525, 0.8003], ["N", 0.4125, 0.8445, 0.6351], ["Si", 0.355, 0.9469, 0.7091], ["O", 0.847, 0.7757, 0.8613], ["O", 0.1307, 0.1482, 0.8623], ["Sr", 0.1203, 0.1878, 0.7628], ["O", 0.1838, 0.546, 0.8386], ["Si", 0.5257, 0.1579, 0.8987], ["Si", 0.3511, 0.6633, 0.8351], ["Si", 0.8075, 0.8935, 0.7696], ["O", 0.0005, 0.4268, 0.69], ["O", 0.2149, 0.6034, 0.6562], ["O", 0.5693, 0.3203, 0.903], ["O", 0.1878, 0.858, 0.8304]]}, "structure_after_r2scan": {"lattice_angstrom": [[9.567, 5.524, 0.0], [-9.567, 5.524, 0.0], [0.0, 0.0, 46.562]], "sites_fractional": [["Ga", 0.9916, 0.4941, 0.6009], ["Ga", 0.1609, 0.8279, 0.6016], ["Ga", 0.0001, 0.0033, 0.6006], ["Ga", 0.1603, 0.3356, 0.6058], ["Ga", 0.3448, 0.6842, 0.6035], ["Ga", 0.3279, 0.1622, 0.6031], ["Ga", 0.4909, 0.4969, 0.6036], ["Ga", 0.6698, 0.8297, 0.6028], ["Ga", 0.4853, 0.9762, 0.6032], ["Ga", 0.6555, 0.3184, 0.6051], ["Ga", 0.831, 0.6638, 0.6025], ["Ga", 0.8306, 0.1621, 0.6001], ["N", 0.1646, 0.6629, 0.5889], ["N", 0.3287, 0.9965, 0.589], ["N", 0.1691, 0.1732, 0.5893], ["N", 0.3273, 0.5039, 0.5909], ["N", 0.5113, 0.8312, 0.5856], ["N", 0.4959, 0.3303, 0.5907], ["N", 0.6619, 0.659, 0.5894], ["N", 0.8318, 0.9952, 0.5875], ["N", 0.656, 0.1547, 0.5905], ["N", 0.8213, 0.4915, 0.5898], ["N", 0.9974, 0.8328, 0.5887], ["N", 0.9957, 0.3299, 0.5875], ["Ga", 0.1671, 0.6661, 0.547], ["Ga", 0.3332, 1.0, 0.547], ["Ga", 0.1677, 0.1689, 0.5472], ["Ga", 0.3317, 0.5007, 0.5481], ["Ga", 0.5017, 0.8331, 0.5455], ["Ga", 0.4999, 0.3334, 0.5477], ["Ga", 0.6655, 0.6659, 0.5473], ["Ga", 0.8323, 0.9986, 0.5462], ["Ga", 0.6646, 0.1648, 0.5476], ["Ga", 0.831, 0.4986, 0.5473], ["Ga", 0.9999, 0.8334, 0.5467], ["Ga", 0.0005, 0.333, 0.5464], ["N", 0.0, 0.5, 0.5331], ["N", 0.1667, 0.8333, 0.5331], ["N", 0.0, 0.0, 0.5331], ["N", 0.1667, 0.3333, 0.5331], ["N", 0.3333, 0.6667, 0.5331], ["N", 0.3333, 0.1667, 0.5331], ["N", 0.5, 0.5, 0.5331], ["N", 0.6667, 0.8333, 0.5331], ["N", 0.5, 0.0, 0.5331], ["N", 0.6667, 0.3333, 0.5331], ["N", 0.8333, 0.6667, 0.5331], ["N", 0.8333, 0.1667, 0.5331], ["Ga", 0.0, 0.5, 0.491], ["Ga", 0.1667, 0.8333, 0.491], ["Ga", 0.0, 0.0, 0.491], ["Ga", 0.1667, 0.3333, 0.491], ["Ga", 0.3333, 0.6667, 0.491], ["Ga", 0.3333, 0.1667, 0.491], ["Ga", 0.5, 0.5, 0.491], ["Ga", 0.6667, 0.8333, 0.491], ["Ga", 0.5, 0.0, 0.491], ["Ga", 0.6667, 0.3333, 0.491], ["Ga", 0.8333, 0.6667, 0.491], ["Ga", 0.8333, 0.1667, 0.491], ["N", 0.1667, 0.6667, 0.4773], ["N", 0.3333, 1.0, 0.4773], ["N", 0.1667, 0.1667, 0.4773], ["N", 0.3333, 0.5, 0.4773], ["N", 0.5, 0.8333, 0.4773], ["N", 0.5, 0.3333, 0.4773], ["N", 0.6667, 0.6667, 0.4773], ["N", 0.8333, 1.0, 0.4773], ["N", 0.6667, 0.1667, 0.4773], ["N", 0.8333, 0.5, 0.4773], ["N", 0.0, 0.8333, 0.4773], ["N", 1.0, 0.3333, 0.4773], ["Ga", 0.1667, 0.6667, 0.4352], ["Ga", 0.3333, 1.0, 0.4352], ["Ga", 0.1667, 0.1667, 0.4352], ["Ga", 0.3333, 0.5, 0.4352], ["Ga", 0.5, 0.8333, 0.4352], ["Ga", 0.5, 0.3333, 0.4352], ["Ga", 0.6667, 0.6667, 0.4352], ["Ga", 0.8333, 1.0, 0.4352], ["Ga", 0.6667, 0.1667, 0.4352], ["Ga", 0.8333, 0.5, 0.4352], ["Ga", 0.0, 0.8333, 0.4352], ["Ga", 1.0, 0.3333, 0.4352], ["N", 0.0, 0.5, 0.4215], ["N", 0.1667, 0.8333, 0.4215], ["N", 0.0, 0.0, 0.4215], ["N", 0.1667, 0.3333, 0.4215], ["N", 0.3333, 0.6667, 0.4215], ["N", 0.3333, 0.1667, 0.4215], ["N", 0.5, 0.5, 0.4215], ["N", 0.6667, 0.8333, 0.4215], ["N", 0.5, 0.0, 0.4215], ["N", 0.6667, 0.3333, 0.4215], ["N", 0.8333, 0.6667, 0.4215], ["N", 0.8333, 0.1667, 0.4215], ["Ga", 0.0, 0.5, 0.3795], ["Ga", 0.1667, 0.8333, 0.3795], ["Ga", 0.0, 0.0, 0.3795], ["Ga", 0.1667, 0.3333, 0.3795], ["Ga", 0.3333, 0.6667, 0.3795], ["Ga", 0.3333, 0.1667, 0.3795], ["Ga", 0.5, 0.5, 0.3795], ["Ga", 0.6667, 0.8333, 0.3795], ["Ga", 0.5, 0.0, 0.3795], ["Ga", 0.6667, 0.3333, 0.3795], ["Ga", 0.8333, 0.6667, 0.3795], ["Ga", 0.8333, 0.1667, 0.3795], ["N", 0.1667, 0.6667, 0.3657], ["N", 0.3333, 1.0, 0.3657], ["N", 0.1667, 0.1667, 0.3657], ["N", 0.3333, 0.5, 0.3657], ["N", 0.5, 0.8333, 0.3657], ["N", 0.5, 0.3333, 0.3657], ["N", 0.6667, 0.6667, 0.3657], ["N", 0.8333, 1.0, 0.3657], ["N", 0.6667, 0.1667, 0.3657], ["N", 0.8333, 0.5, 0.3657], ["N", 0.0, 0.8333, 0.3657], ["N", 1.0, 0.3333, 0.3657], ["H", 0.3333, 1.0, 0.3438], ["H", 0.1667, 0.1667, 0.3438], ["H", 0.3333, 0.5, 0.3438], ["H", 0.5, 0.8333, 0.3438], ["H", 0.6667, 0.6667, 0.3438], ["H", 0.6667, 0.1667, 0.3438], ["H", 0.8333, 0.5, 0.3438], ["H", 0.0, 0.8333, 0.3438], ["H", 1.0, 0.3333, 0.3438], ["Ga", 0.9998, 0.5026, 0.0002], ["Ga", 0.175, 0.8468, 0.9984], ["Ga", 0.9984, 0.0005, 0.0005], ["Ga", 0.164, 0.3292, 0.0001], ["Ga", 0.3287, 0.672, 0.0034], ["Ga", 0.3354, 0.1683, 0.998], ["Ga", 0.5091, 0.5088, 0.0025], ["Ga", 0.6649, 0.8277, 0.9995], ["Ga", 0.5077, 0.0048, 0.0], ["Ga", 0.67, 0.3326, 0.9965], ["Ga", 0.8468, 0.6712, 0.0002], ["Ga", 0.8327, 0.1659, 0.9992], ["N", 0.1663, 0.6747, 0.0145], ["N", 0.3428, 0.0077, 0.0137], ["N", 0.1692, 0.1685, 0.0136], ["N", 0.334, 0.5016, 0.0118], ["N", 0.5009, 0.8328, 0.0139], ["N", 0.5029, 0.3374, 0.0116], ["N", 0.6766, 0.6682, 0.0152], ["N", 0.8282, 0.9968, 0.0138], ["N", 0.6721, 0.172, 0.0144], ["N", 0.8325, 0.4983, 0.0137], ["N", 0.0085, 0.8408, 0.0142], ["N", 0.0025, 0.3351, 0.0133], ["Ga", 0.1655, 0.6684, 0.056], ["Ga", 0.3345, 0.0008, 0.0553], ["Ga", 0.1673, 0.1664, 0.0555], ["Ga", 0.3328, 0.4995, 0.0559], ["Ga", 0.5013, 0.8347, 0.0559], ["Ga", 0.5009, 0.3326, 0.0548], ["Ga", 0.6692, 0.6677, 0.0564], ["Ga", 0.8323, 0.9997, 0.0555], ["Ga", 0.6677, 0.168, 0.0555], ["Ga", 0.8322, 0.4991, 0.0553], ["Ga", 0.0016, 0.8345, 0.0557], ["Ga", 0.9995, 0.3333, 0.0554], ["N", 0.0, 0.5, 0.0695], ["N", 0.1667, 0.8333, 0.0695], ["N", 0.0, 0.0, 0.0695], ["N", 0.1667, 0.3333, 0.0695], ["N", 0.3333, 0.6667, 0.0695], ["N", 0.3333, 0.1667, 0.0695], ["N", 0.5, 0.5, 0.0695], ["N", 0.6667, 0.8333, 0.0695], ["N", 0.5, 0.0, 0.0695], ["N", 0.6667, 0.3333, 0.0695], ["N", 0.8333, 0.6667, 0.0695], ["N", 0.8333, 0.1667, 0.0695], ["Ga", 0.0, 0.5, 0.1116], ["Ga", 0.1667, 0.8333, 0.1116], ["Ga", 0.0, 0.0, 0.1116], ["Ga", 0.1667, 0.3333, 0.1116], ["Ga", 0.3333, 0.6667, 0.1116], ["Ga", 0.3333, 0.1667, 0.1116], ["Ga", 0.5, 0.5, 0.1116], ["Ga", 0.6667, 0.8333, 0.1116], ["Ga", 0.5, 0.0, 0.1116], ["Ga", 0.6667, 0.3333, 0.1116], ["Ga", 0.8333, 0.6667, 0.1116], ["Ga", 0.8333, 0.1667, 0.1116], ["N", 0.1667, 0.6667, 0.1253], ["N", 0.3333, 1.0, 0.1253], ["N", 0.1667, 0.1667, 0.1253], ["N", 0.3333, 0.5, 0.1253], ["N", 0.5, 0.8333, 0.1253], ["N", 0.5, 0.3333, 0.1253], ["N", 0.6667, 0.6667, 0.1253], ["N", 0.8333, 1.0, 0.1253], ["N", 0.6667, 0.1667, 0.1253], ["N", 0.8333, 0.5, 0.1253], ["N", 0.0, 0.8333, 0.1253], ["N", 1.0, 0.3333, 0.1253], ["Ga", 0.1667, 0.6667, 0.1673], ["Ga", 0.3333, 1.0, 0.1673], ["Ga", 0.1667, 0.1667, 0.1673], ["Ga", 0.3333, 0.5, 0.1673], ["Ga", 0.5, 0.8333, 0.1673], ["Ga", 0.5, 0.3333, 0.1673], ["Ga", 0.6667, 0.6667, 0.1673], ["Ga", 0.8333, 1.0, 0.1673], ["Ga", 0.6667, 0.1667, 0.1673], ["Ga", 0.8333, 0.5, 0.1673], ["Ga", 0.0, 0.8333, 0.1673], ["Ga", 1.0, 0.3333, 0.1673], ["N", 0.0, 0.5, 0.1811], ["N", 0.1667, 0.8333, 0.1811], ["N", 0.0, 0.0, 0.1811], ["N", 0.1667, 0.3333, 0.1811], ["N", 0.3333, 0.6667, 0.1811], ["N", 0.3333, 0.1667, 0.1811], ["N", 0.5, 0.5, 0.1811], ["N", 0.6667, 0.8333, 0.1811], ["N", 0.5, 0.0, 0.1811], ["N", 0.6667, 0.3333, 0.1811], ["N", 0.8333, 0.6667, 0.1811], ["N", 0.8333, 0.1667, 0.1811], ["Ga", 0.0, 0.5, 0.2231], ["Ga", 0.1667, 0.8333, 0.2231], ["Ga", 0.0, 0.0, 0.2231], ["Ga", 0.1667, 0.3333, 0.2231], ["Ga", 0.3333, 0.6667, 0.2231], ["Ga", 0.3333, 0.1667, 0.2231], ["Ga", 0.5, 0.5, 0.2231], ["Ga", 0.6667, 0.8333, 0.2231], ["Ga", 0.5, 0.0, 0.2231], ["Ga", 0.6667, 0.3333, 0.2231], ["Ga", 0.8333, 0.6667, 0.2231], ["Ga", 0.8333, 0.1667, 0.2231], ["N", 0.1667, 0.6667, 0.2369], ["N", 0.3333, 1.0, 0.2369], ["N", 0.1667, 0.1667, 0.2369], ["N", 0.3333, 0.5, 0.2369], ["N", 0.5, 0.8333, 0.2369], ["N", 0.5, 0.3333, 0.2369], ["N", 0.6667, 0.6667, 0.2369], ["N", 0.8333, 1.0, 0.2369], ["N", 0.6667, 0.1667, 0.2369], ["N", 0.8333, 0.5, 0.2369], ["N", 0.0, 0.8333, 0.2369], ["N", 1.0, 0.3333, 0.2369], ["H", 0.3333, 1.0, 0.2588], ["H", 0.1667, 0.1667, 0.2588], ["H", 0.3333, 0.5, 0.2588], ["H", 0.5, 0.8333, 0.2588], ["H", 0.6667, 0.6667, 0.2588], ["H", 0.6667, 0.1667, 0.2588], ["H", 0.8333, 0.5, 0.2588], ["H", 0.0, 0.8333, 0.2588], ["H", 1.0, 0.3333, 0.2588], ["O", 0.1567, 0.4953, 0.7844], ["O", 0.232, 0.9434, 0.7273], ["O", 0.3205, 0.166, 0.959], ["O", 0.2731, 0.807, 0.6885], ["O", 0.616, 0.5098, 0.9423], ["O", 0.3841, 0.5052, 0.9455], ["Si", 0.2505, 0.2561, 0.8404], ["O", 0.3173, 0.6827, 0.9606], ["O", 0.4693, 0.7615, 0.9173], ["Si", 0.7582, 0.2217, 0.7435], ["Si", 0.5124, 0.7468, 0.8851], ["O", 0.096, 0.5627, 0.7361], ["Si", 0.7336, 0.7609, 0.8826], ["O", 0.991, 0.7275, 0.7499], ["O", 0.6979, 0.0618, 0.7539], ["N", 0.1067, 0.3209, 0.6463], ["Si", 0.6739, 0.4083, 0.9294], ["O", 0.9813, 0.0233, 0.9625], ["O", 0.3483, 0.6246, 0.7462], ["O", 0.2459, 0.2932, 0.9089], ["Si", 0.2971, 0.8634, 0.8067], ["N", 0.6698, 0.2986, 0.9564], ["O", 0.1466, 0.2897, 0.8167], ["Si", 0.458, 0.6766, 0.9464], ["N", 0.9399, 0.1109, 0.6896], ["O", 0.3736, 0.3931, 0.7533], ["N", 0.1523, 0.0086, 0.9108], ["O", 0.6305, 0.8177, 0.7624], ["N", 0.5599, 0.6218, 0.8827], ["Si", 0.609, 0.9131, 0.7382], ["N", 0.0216, 0.5454, 0.9615], ["Sr", 0.6347, 0.9301, 0.8182], ["O", 0.1801, 0.4977, 0.9197], ["O", 0.3241, 0.1438, 0.644], ["O", 0.6001, 0.4704, 0.8413], ["Si", 0.0952, 0.4085, 0.8141], ["O", 0.1717, 0.3743, 0.7242], ["Sr", 0.6584, 0.0598, 0.6727], ["O", 0.655, 0.1348, 0.9111], ["O", 0.9285, 0.2916, 0.7425], ["O", 0.8464, 0.6925, 0.6418], ["Si", 0.2357, 0.3942, 0.9315], ["O", 0.8508, 0.9748, 0.7975], ["Si", 0.9764, 0.1525, 0.6552], ["Si", 0.4879, 0.484, 0.6752], ["O", 0.0125, 0.0389, 0.6396], ["O", 0.9551, 0.4633, 0.6394], ["N", 0.8299, 0.515, 0.9139], ["Si", 0.2143, 0.6265, 0.7616], ["O", 0.4284, 0.0755, 0.6875], ["Si", 0.857, 0.9621, 0.7076], ["N", 0.3531, 0.2058, 0.8241], ["Si", 0.0713, 0.4472, 0.6574], ["O", 0.1083, 0.6926, 0.9198], ["Si", 0.4973, 0.521, 0.8523], ["Si", 0.4777, 0.1643, 0.8304], ["O", 0.373, 0.7708, 0.8129], ["Si", 0.9653, 0.1412, 0.9461], ["Sr", 0.5539, 0.4813, 0.789], ["Si", 0.6797, 0.1511, 0.9467], ["O", 0.4829, 0.1079, 0.8645], ["O", 0.6805, 0.9051, 0.7082], ["Si", 0.9441, 0.6146, 0.9391], ["O", 0.6532, 0.2691, 0.8236], ["Si", 0.2579, 0.0275, 0.9387], ["O", 0.4401, 0.0217, 0.8103], ["Si", 0.758, 0.7434, 0.6607], ["O", 0.6867, 0.8165, 0.6429], ["Si", 0.8491, 0.6214, 0.7688], ["Si", 0.7928, 0.364, 0.8014], ["Si", 0.127, 0.1334, 0.8986], ["Sr", 0.0062, 0.9114, 0.8242], ["Si", 0.143, 0.859, 0.7574], ["N", 0.8695, 0.6924, 0.96], ["O", 0.7752, 0.7787, 0.9161], ["O", 0.153, 0.8059, 0.6416], ["Sr", 0.2302, 0.8644, 0.8817], ["O", 0.8616, 0.8383, 0.6869], ["O", 0.4476, 0.4799, 0.6424], ["N", 0.2356, 0.7868, 0.7728], ["N", 0.8347, 0.1643, 0.9576], ["Sr", 0.7744, 0.4758, 0.6989], ["O", 0.8356, 0.1388, 0.639], ["Si", 0.7229, 0.6808, 0.9448], ["N", 0.6125, 0.7307, 0.9631], ["O", 0.802, 0.7341, 0.7818], ["Sr", 0.1125, 0.9538, 0.6737], ["N", 0.9069, 0.9573, 0.7409], ["O", 0.6708, 0.8733, 0.8745], ["O", 0.7245, 0.2838, 0.7716], ["O", 0.6514, 0.6026, 0.6792], ["O", 0.1243, 0.2977, 0.9575], ["O", 0.3923, 0.0373, 0.918], ["O", 0.142, 0.9716, 0.7783], ["O", 0.5553, 0.0126, 0.9624], ["Sr", 0.8101, 0.5161, 0.8601], ["O", 0.383, 0.7346, 0.8662], ["Si", 0.4611, 0.2045, 0.664], ["O", 0.9238, 0.3396, 0.8148], ["Si", 0.1618, 0.607, 0.9404], ["N", 0.4734, 0.6146, 0.8259], ["O", 0.6025, 0.2487, 0.6456], ["O", 0.7333, 0.5252, 0.7458], ["O", 0.2051, 0.8926, 0.9601], ["O", 0.4688, 0.917, 0.7274], ["Si", 0.2687, 0.7679, 0.6544], ["Si", 0.0471, 0.4092, 0.7223], ["Si", 0.3381, 0.4817, 0.7318], ["O", 0.3372, 0.3954, 0.8592], ["O", 0.4089, 0.5193, 0.7001], ["O", 0.7032, 0.2381, 0.7131], ["O", 0.9857, 0.1339, 0.9116], ["O", 0.4857, 0.3369, 0.6839], ["N", 0.8499, 0.5344, 0.799], ["N", 0.4161, 0.8442, 0.6352], ["Si", 0.3565, 0.939, 0.7094], ["O", 0.8463, 0.7622, 0.8615], ["O", 0.1277, 0.1377, 0.8623], ["Sr", 0.1205, 0.1747, 0.7628], ["O", 0.1794, 0.5288, 0.8383], ["Si", 0.5238, 0.1496, 0.8989], ["Si", 0.3472, 0.6458, 0.8348], ["Si", 0.8065, 0.8762, 0.7691], ["O", 0.0018, 0.421, 0.69], ["O", 0.215, 0.5997, 0.6549], ["O", 0.5667, 0.3116, 0.9031], ["O", 0.1841, 0.8408, 0.8306]]}, "definitions": "The barrier for holes is the channel's valence edge less the insulator's, and that for electrons is the insulator's conduction edge less the channel's. By our own rule, the glass's valence edge passes over one filled level for every 20 anions, which in oxides usually puts it 0.2 to 0.7 eV under the highest, and with nitrogen can put it further. Its conduction edge passes over up to as many empty levels that are spread over fewer than ten atoms.", "run_times": ["r²SCAN and HSE06 on the channel's crystal (4 atoms): 11 s on 16 vCPUs (Intel Xeon).", "melt, quench and vibrations of the glass with PET-MAD, 6 runs (116 atoms): 1,119 to 1,646 s each on 4 vCPUs (AMD EPYC, Intel Xeon).", "r²SCAN relaxation of the glass in the DFT code, 6 runs (116 atoms): 174 to 798 s each on 16 vCPUs (Intel Xeon).", "levels of the glass in the DFT code, once with HSE06 and twice with dielectric-dependent PBE0, 6 runs (116 atoms): 270 to 473 s each on 16 vCPUs (AMD EPYC, Intel Xeon).", "melt and quench of the insulator on the channel with PET-MAD, 10 runs (295 atoms): 557 to 1,597 s each on 16 vCPUs (AMD EPYC, Intel Xeon).", "r²SCAN relaxation of the stack in the DFT code, 10 runs (385 atoms): 408 to 1,336 s each on 16 vCPUs (Intel Xeon)."]}